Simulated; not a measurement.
{"property": "binding of a point defect to a dislocation", "host": "Si", "host_structure": "diamond-cubic", "dislocation": "Frank partial of vacancy type", "burgers_vector": "1/3⟨111⟩, 3.14 Å long", "line": "⟨110⟩", "fault_plane": "{111}", "form": "5/7 ring, with every atom fourfold (rings as seen along the line), which in r²SCAN lies 0.07 eV/Å above the lowest form found", "defect": "V in place of Si", "series": ["Substitutes for Si, and its vacancy, at the Frank partial of vacancy type in Si, by defect", "V in place of Si at the dislocations of Si, by dislocation", "Substitutional V at the Frank partial of vacancy type in diamond-cubic elements, by host"], "definition": "The defect's energy in the perfect crystal less that at its best place found at the core, each over the same cell without it, so that a positive value means attraction. The defect is defined by the atoms added and removed, and may take any shape. The main value has the Fermi level at the middle of each method's own gap, and on each side the charge that HSE06 makes stable there, among those found. The cores' own bands keep their filling.", "cell": "A periodic cell of 616 atoms, 15.4 Å long along the line, has two straight dislocations of opposite sign, joined by a ribbon of intrinsic stacking fault. Each lies 16 Å from the nearest other, and the cell was strained to cancel its mean stress, except along the line. One dislocation takes the defect.", "method": "Plane-wave PAW DFT in our DFT code, at 0 K, with no vibrations or spin–orbit coupling. Every run has a cutoff of 330 eV (the middle of its fade, and below the program's default for many elements) and Gaussian smearing of 0.01 eV. r²SCAN relaxed the structures, at its own lattice. The values in HSE06 and a dielectric-dependent r²SCAN hybrid (8.5% exact exchange, which is 1/ε∞ in r²SCAN) are single points on those. Each supercell's energy follows our DFT code's search for lower electronic states, magnetic ones included. The reference is a perfect supercell of 576 atoms with the same length along the line. Forces are under 0.02 eV/Å, at the k-point (¼, ¼, ¼). Charged cells have Kumagai and Oba's correction, with r²SCAN's static permittivity (a mean of 11.7), and the two cells are aligned by the potential at the atoms farthest from the cores. A charge counts only where our own test finds its carriers bound to the defect, and not spread through the cell or along a core. A carrier that only a hybrid's own relaxation would trap is missed.", "search": "At the core the learned potential PET-OMat made 65 relaxations, from unlike sites and from random leaps. At each charge of the main search another learned potential relaxed 45 starts. DFT relaxed 14 structures: the lowest of those and some sites picked for their strain or bonding, and at other charges its own lowest. The perfect crystal was searched likewise, with 9 in DFT.", "known_errors": "This kind of calculation missed its small check against measurements. In Si, r²SCAN binds neutral O 44% and neutral B 90% more strongly than measured, and neutral Au 53% more weakly, though measurements average over sites. A weaker check of sites, mostly against images of nitride alloys, passed with 9 of 10: in eight cases in GaN, AlN and diamond (four from one experiment) r²SCAN puts the solute on the observed side of the core, as its size alone would, and in GaN it picks the dislocation that gathers more Al, but not the one that gathers more Mg. Binding energies in other hosts, and the charge levels, are unchecked. In 15 repeats, a cell with 1.8 times the atoms changed r²SCAN's binding by 0.025 eV (3%) on average, and by up to 0.08 eV (20%) for a charged dopant in GaAs. In 5, a longer line changed it by 0.016 eV (1%) on average. In 29 random cases, two searches from different seeds, one twice as wide and neither with exchanges of atoms, gave main values within 0.05 eV in 25. For a vacancy and an interstitial in SiC they differed by 0.6 and 0.7 eV (19 and 66%). In 6 cases the energy at some charge differed by over 0.1 eV, so the other charges and the levels are less sure. On 67 bindings in 14 semiconductors, r²SCAN in VASP differed by 0.024 eV (2%) on average, and at most by 0.18 eV (43%), for Cu in InP. That leaves out five in which VASP ended in another spin state, and those in which it gave no value. In 58 tests of r²SCAN, PBEsol and RPBE on small cells, these settings gave forces within 0.5% of those at 600 eV with the default cores.", "charge": {"at_the_core": 0, "in_the_perfect_crystal": -1}, "binding_energy_eV": {"r²SCAN": 1.87, "HSE06": 2.0, "dielectric-dependent r²SCAN hybrid": 1.92}, "agreement": "All find attraction. They span 0.13 eV, or 7% of their mean size.", "by_charge": {"+1": {"r²SCAN at the core": "8 Si at 2.43–2.98 Å, 2.0 μB, but not stable while the clean core is neutral, so the core itself may hold these carriers", "r²SCAN in the perfect crystal": "4 Si at 2.37–2.66 Å, 0.0 μB, and metastable, as freeing carriers to a band gains 0.45 eV"}, "0": {"r²SCAN at the core": "6 Si at 2.47–2.81 Å, 3.0 μB", "r²SCAN in the perfect crystal": "4 Si at 2.44 Å, 1.0 μB", "binding_eV": {"r²SCAN": 2.16, "HSE06": 2.34}}, "−1": {"r²SCAN at the core": "6 Si at 2.41–2.78 Å, 2.0 μB", "r²SCAN in the perfect crystal": "4 Si at 2.43 Å, 2.0 μB", "binding_eV": {"r²SCAN": 1.67, "HSE06": 1.68}}}, "charge_levels": {"about": "Transitions between the charges that count, in eV above the perfect crystal's valence edge, so with no shallow, hydrogen-like ones. HSE06 has only the charges that r²SCAN makes stable in or near its gap, at the core or in the crystal. The core's are given only within the window in which the clean core stays neutral, as judged by the clean array's bands and by opening a bond to trap two carriers.", "r²SCAN": {"crystal's_gap": 0.77, "in_the_perfect_crystal": {"0/−1": 0.1}, "window": [0.15, 0.54], "at_the_core": "none found", "binding_eV_with_the_Fermi_level_at_the_window's_ends": [2.11, 1.72]}, "HSE06": {"crystal's_gap": 1.15, "in_the_perfect_crystal": {"0/−1": 0.23}, "window": [0.17, 0.92], "at_the_core": "none found", "binding_eV_with_the_Fermi_level_at_the_window's_ends": [2.34, 1.68]}}, "by_place": {"about": "r²SCAN's binding at each unlike place that it relaxed, with the charge 0 there and in the perfect crystal. It leaves out 2 where the defect didn't hold that charge or the other dislocation changed, which may be lower.", "columns": ["x from the core's middle (Å)", "y", "the clean site's volume (% over the crystal's)", "nearest atoms", "binding (eV)"], "rows": [[1.2, -0.9, 5.8, "6 Si at 2.47–2.81 Å, with 3 μB, for 1 in the crystal", 2.16], [0.3, 1.2, -5.0, "8 Si at 2.46–2.95 Å, with 3 μB, for 1 in the crystal", 1.96], [0.2, -0.3, -3.4, "6 Si at 2.37–2.76 Å", 1.7], [-2.0, 2.1, -10.0, "9 Si at 2.30–2.83 Å", 1.02], [-2.0, 0.9, -10.0, "8 Si at 2.42–2.82 Å, with 3 μB, for 1 in the crystal", 0.7]]}, "structures_in_r²SCAN": {"about": "Of the main states. Atoms are given in Å from the guest, with z along the line, and at the core y normal to {111}. The crystal's nearest neighbours are 2.36 Å apart. A Löwdin charge depends on its basis, and suits only a comparison of the two places.", "clean_core": {"period_ang": 3.85, "in_7.70_ang_of_line": {"rings_of_3_4_5_or_7_atoms": {"5": 4, "7": 6}, "atoms_without_their_four_usual_neighbours": {}}, "shortest_and_longest_bonds_ang": {"Si–Si": [2.26, 2.56]}, "least_and_greatest_bond_angle_deg": [85, 134]}, "at_the_core": {"ang_from_the_core's_middle": 1.5, "side": "away from the extra half-plane (stretched)", "clean_site's_Voronoi_volume_percent_over_the_crystal's": 5.8, "clean_site's_neighbours": {"Si": 4}, "electron's_potential_energy_at_the_clean_site_over_the_far_atoms'_eV": -0.27, "nearest_atoms": "6 Si at 2.47–2.81 Å", "ang_off_its_site": 0.87, "host_atoms_that_moved_over_0.3_bonds": 0, "Lowdin_charge_e": 0.7, "moment_added_to_the_cell_muB": 3.0, "guest's_Hirshfeld_moment_muB": 2.35, "atoms": ["V 0.00 0.00 0.00", "Si -1.33 0.90 -1.87", "Si 1.73 1.13 1.38", "Si 0.36 -2.56 -0.26", "Si -1.41 0.68 2.18", "Si -1.88 2.00 0.17", "Si 1.21 1.03 -2.32", "Si 0.65 -0.08 3.17", "Si -2.92 -0.96 -1.94", "Si -3.05 -1.01 1.91", "Si 1.58 -3.34 1.59", "Si 3.87 0.19 1.56", "Si 3.57 0.17 -2.24", "Si -4.18 -0.52 -0.05", "Si -1.63 -3.90 -0.15", "Si 1.53 -3.29 -2.19"]}, "in_the_perfect_crystal": {"nearest_atoms": "4 Si at 2.43 Å", "ang_off_its_site": 0.0, "host_atoms_that_moved_over_0.3_bonds": 0, "Lowdin_charge_e": 0.72, "moment_added_to_the_cell_muB": 2.0, "guest's_Hirshfeld_moment_muB": 1.9, "charge_correction_eV": 0.06, "atoms": ["V 0.00 0.00 0.00", "Si 1.15 -0.81 1.98", "Si 1.15 -0.81 -1.98", "Si -2.30 -0.81 0.00", "Si 0.00 2.43 0.00", "Si 0.01 -0.01 3.86", "Si 0.01 -0.01 -3.86", "Si -3.36 -0.01 1.93", "Si -3.35 -0.01 -1.93", "Si -1.11 3.17 1.93", "Si -1.11 3.17 -1.93", "Si 2.23 3.16 0.00", "Si -2.24 -3.15 0.00", "Si 3.35 -0.01 1.94", "Si 3.35 -0.01 -1.94", "Si 1.12 -3.16 1.94", "Si 1.12 -3.16 -1.94"]}}, "run_times": ["r²SCAN relaxation of the host alone in the dipole's cell, with a search for lower electronic states, in our DFT code (616 atoms): 462 s on 32 vCPUs (AMD EPYC).", "a search of a defect's sites and shapes, with the learned potential PET-OMat, 2 runs (576 to 616 atoms): 163 to 383 s each on 16 vCPUs (AMD EPYC).", "r²SCAN relaxation of the defect in the dipole's cell, with a search for lower electronic states, in our DFT code, 14 runs (616 atoms): 54 to 190 s each on one H100.", "relaxations with a learned potential, and not DFT, 6 runs (576 to 616 atoms): 4 to 14 s each on one shared H100.", "r²SCAN relaxation of the host after the guest has left, in the dipole's cell, with a search for lower electronic states, in our DFT code (616 atoms): 32 s on one H100.", "HSE06 single point of the defect in the dipole's cell, with a search for lower electronic states, in our DFT code, 3 runs (616 atoms): 101 to 164 s each on one H100.", "HSE06 single point of the host alone in the dipole's cell, with a search for lower electronic states, in our DFT code (616 atoms): 51 s on one H200.", "r²SCAN relaxation of carriers that the clean core traps, in the dipole's cell, with a search for lower electronic states, in our DFT code, 2 runs (616 atoms): 401 to 707 s each on 32 vCPUs (AMD EPYC).", "dielectric-dependent r²SCAN hybrid single point of the defect in the dipole's cell, with a search for lower electronic states, in our DFT code (616 atoms): 142 s on one H100.", "dielectric-dependent r²SCAN hybrid single point of the host alone in the dipole's cell, with a search for lower electronic states, in our DFT code (616 atoms): 67 s on one H200.", "r²SCAN relaxation of the host alone in the perfect supercell, with a search for lower electronic states, in our DFT code (576 atoms): 321 s on 32 vCPUs (AMD EPYC).", "r²SCAN relaxation of the defect in the perfect supercell, with a search for lower electronic states, in our DFT code, 9 runs (576 atoms): 48 to 272 s each on one H100.", "HSE06 single point of the defect in the perfect supercell, with a search for lower electronic states, in our DFT code, 2 runs (576 atoms): 68 to 451 s each on one H100.", "HSE06 single point of the host alone in the perfect supercell, with a search for lower electronic states, in our DFT code (576 atoms): 47 s on one H100.", "dielectric-dependent r²SCAN hybrid single point of the defect in the perfect supercell, with a search for lower electronic states, in our DFT code (576 atoms): 76 s on one H100.", "dielectric-dependent r²SCAN hybrid single point of the host alone in the perfect supercell, with a search for lower electronic states, in our DFT code (576 atoms): 56 s on one H200."]}